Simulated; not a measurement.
{"property": "binding of a point defect to a dislocation", "host": "AlN", "host_structure": "wurtzite", "dislocation": "perfect basal screw dislocation", "burgers_vector": "1/3⟨11-20⟩, 3.11 Å long", "line": "⟨11-20⟩", "form": "shuffle set, in the middle of a six-membered ring (rings as seen along the line)", "defect": "Se in place of N", "series": ["Substitutes for N, and its vacancy, at the perfect basal screw dislocation (shuffle set) in AlN, by defect", "Se in place of N at the dislocations of AlN, by dislocation"], "definition": "The defect's energy in the perfect crystal less that at its best place found at the core, each over the same cell without it, so that a positive value means attraction. The defect is defined by the atoms added and removed, and may take any shape. The main value has the Fermi level at the middle of each method's own gap, and on each side the charge that HSE06 makes stable there, among those found. The cores' own bands keep their filling.", "cell": "A periodic cell of 576 atoms, 12.4 Å long along the line, has two straight dislocations of opposite sign. Each lies 15 Å from the nearest other, and the cell was strained to cancel its mean stress, except along the line. They were begun undissociated, and the cell is too small for widely split partials. One dislocation takes the defect.", "method": "Plane-wave PAW DFT in our DFT code, at 0 K, with no vibrations or spin–orbit coupling. Every run has a cutoff of 330 eV (the middle of its fade, and below the program's default for many elements) and Gaussian smearing of 0.01 eV. r²SCAN relaxed the structures, at its own lattice. The values in HSE06 and a dielectric-dependent r²SCAN hybrid (23.6% exact exchange, which is 1/ε∞ in r²SCAN) are single points on those. Each supercell's energy follows our DFT code's search for lower electronic states, magnetic ones included. The reference is a perfect supercell of 576 atoms with the same length along the line. Forces are under 0.02 eV/Å, at the k-point (¼, ¼, ¼). Charged cells have Kumagai and Oba's correction, with r²SCAN's static permittivity (a mean of 8.2), and the two cells are aligned by the potential at the atoms farthest from the cores. A charge counts only where our own test finds its carriers bound to the defect, and not spread through the cell or along a core. A carrier that only a hybrid's own relaxation would trap is missed.", "search": "At the core the learned potential PET-MAD made 58 relaxations, from unlike sites and from random leaps. At each charge of the main search another learned potential relaxed 36 starts. DFT relaxed 18 structures: the lowest of those and some sites picked for their strain or bonding, and at other charges its own lowest and some with a bond opened. The perfect crystal was searched likewise, with 3 in DFT.", "known_errors": "This kind of calculation missed its small check against measurements. In Si, r²SCAN binds neutral O 44% and neutral B 90% more strongly than measured, and neutral Au 53% more weakly, though measurements average over sites. A weaker check of sites, mostly against images of nitride alloys, passed with 9 of 10: in eight cases in GaN, AlN and diamond (four from one experiment) r²SCAN puts the solute on the observed side of the core, as its size alone would, and in GaN it picks the dislocation that gathers more Al, but not the one that gathers more Mg. Binding energies in other hosts, and the charge levels, are unchecked. In 15 repeats, a cell with 1.8 times the atoms changed r²SCAN's binding by 0.025 eV (3%) on average, and by up to 0.08 eV (20%) for a charged dopant in GaAs. In 5, a longer line changed it by 0.016 eV (1%) on average. In 29 random cases, two searches from different seeds, one twice as wide and neither with exchanges of atoms, gave main values within 0.05 eV in 25. For a vacancy and an interstitial in SiC they differed by 0.6 and 0.7 eV (19 and 66%). In 6 cases the energy at some charge differed by over 0.1 eV, so the other charges and the levels are less sure. On 67 bindings in 14 semiconductors, r²SCAN in VASP differed by 0.024 eV (2%) on average, and at most by 0.18 eV (43%), for Cu in InP. That leaves out five in which VASP ended in another spin state, and those in which it gave no value. In 58 tests of r²SCAN, PBEsol and RPBE on small cells, these settings gave forces within 0.5% of those at 600 eV with the default cores.", "charge": {"at_the_core": 1, "in_the_perfect_crystal": 1}, "binding_energy_eV": {"r²SCAN": 1.53, "HSE06": 1.54, "dielectric-dependent r²SCAN hybrid": 1.58}, "agreement": "All find attraction. They span 0.05 eV, or 3% of their mean size.", "by_charge": {"+2": {"r²SCAN at the core": "4 Al + 2 N at 2.35–2.86 Å, 1.0 μB", "r²SCAN in the perfect crystal": "not calculated"}, "+1": {"r²SCAN at the core": "4 Al + 2 N at 2.33–2.87 Å, 0.0 μB", "r²SCAN in the perfect crystal": "4 Al at 2.28–2.34 Å, 0.0 μB", "binding_eV": {"r²SCAN": 1.53, "HSE06": 1.54}}, "0": {"r²SCAN at the core": "5 Al + 1 N at 2.32–2.88 Å, 1.0 μB", "r²SCAN in the perfect crystal": "leaves electrons in a band"}, "−1": {"r²SCAN at the core": "4 Al at 2.34–2.62 Å, 0.0 μB", "r²SCAN in the perfect crystal": "not calculated"}, "−3": {"r²SCAN at the core": "leaves electrons in a band", "r²SCAN in the perfect crystal": "not calculated"}}, "charge_levels": {"about": "Transitions between the charges that count, in eV above the perfect crystal's valence edge, so with no shallow, hydrogen-like ones. HSE06 has only the charges that r²SCAN makes stable, or nearly so, in or near its gap, at the core or in the crystal. The core's are given only within the window in which the clean core stays neutral, as judged by the clean array's bands and by opening a bond to trap two carriers, with like trials of one. Here it's narrowed by a deeper trap, which separate runs found by relaxing a guest's charged form without the guest.", "r²SCAN": {"crystal's_gap": 4.91, "in_the_perfect_crystal": "none found", "window": [0.28, 4.6], "at_the_core": {"+1/−1": 3.89}, "binding_eV_with_the_Fermi_level_at_the_window's_ends": [1.53, 2.95]}, "HSE06": {"crystal's_gap": 5.59, "in_the_perfect_crystal": "none found", "window": [0.27, 5.17], "at_the_core": {"+2/+1": 0.71, "+1/−1": 4.43}, "binding_eV_with_the_Fermi_level_at_the_window's_ends": [1.98, 3.02]}}, "by_place": {"about": "r²SCAN's binding at each unlike place that it relaxed, with the charge +1 there and in the perfect crystal.", "columns": ["x from the core's middle (Å)", "y", "the clean site's volume (% over the crystal's)", "nearest atoms", "binding (eV)"], "rows": [[0.9, 1.0, 4.6, "4 Al + 2 N at 2.33–2.87 Å", 1.53], [-0.7, -1.4, 3.4, "5 Al + 1 N at 2.31–2.84 Å", 1.4], [1.8, -1.4, -1.5, "4 Al + 1 N at 2.28–2.81 Å", 1.05], [-0.9, -1.3, 3.4, "4 Al + 2 N at 2.34–2.91 Å", 0.93], [-8.9, -6.5, -0.1, "4 Al at 2.28–2.34 Å", 0.03, "between the dislocations"]]}, "structures_in_r²SCAN": {"about": "Of the main states. Atoms are given in Å from the guest, with z along the line, and at the core y normal to (0001). The crystal's nearest neighbours are 1.89 Å apart. A Löwdin charge depends on its basis, and suits only a comparison of the two places.", "clean_core": {"period_ang": 3.11, "in_6.21_ang_of_line": {"rings_of_3_4_5_or_7_atoms": {}, "atoms_without_their_four_usual_neighbours": {}}, "shortest_and_longest_bonds_ang": {"Al–N": [1.84, 2.08]}, "least_and_greatest_bond_angle_deg": [91, 133]}, "at_the_core": {"ang_from_the_core's_middle": 1.3, "clean_site's_Voronoi_volume_percent_over_the_crystal's": 4.6, "clean_site's_neighbours": {"Al": 4}, "electron's_potential_energy_at_the_clean_site_over_the_far_atoms'_eV": -0.2, "nearest_atoms": "4 Al + 2 N at 2.33–2.87 Å", "ang_off_its_site": 0.1, "host_atoms_that_moved_over_0.3_bonds": 0, "Lowdin_charge_e": -0.16, "moment_added_to_the_cell_muB": 0.0, "charge_correction_eV": 0.1, "atoms": ["Se 0.00 0.00 0.00", "Al 1.18 0.78 -1.85", "Al 1.15 0.79 1.89", "Al -2.04 0.80 0.92", "Al 0.11 -2.33 -0.77", "N -2.78 0.07 -0.61", "N 1.09 -2.51 0.88", "Al -1.67 0.69 -2.32", "Al 0.10 -1.86 2.43", "N 1.06 2.59 -1.33", "Al 0.09 3.15 0.32", "N 2.83 0.08 1.46", "Al -2.64 -1.79 -0.04", "N 0.07 0.08 -3.20", "N 0.05 0.09 3.22", "N -1.74 2.63 0.73", "N -1.67 -2.47 -1.47", "N -1.63 -2.40 1.67", "N 2.86 0.07 -1.74", "N 1.04 2.63 1.86"]}, "in_the_perfect_crystal": {"nearest_atoms": "4 Al at 2.28–2.34 Å", "ang_off_its_site": 0.1, "host_atoms_that_moved_over_0.3_bonds": 0, "Lowdin_charge_e": -0.15, "moment_added_to_the_cell_muB": 0.0, "charge_correction_eV": 0.1, "atoms": ["Se 0.00 0.00 0.00", "Al 1.07 0.81 -1.84", "Al 1.07 0.81 1.84", "Al -2.13 0.81 0.00", "Al 0.01 -2.34 0.00", "N -1.85 -2.49 0.00", "N 0.94 -2.49 1.60", "N 0.94 -2.49 -1.60", "Al 0.01 3.17 0.00", "N 0.01 0.09 3.17", "N 0.01 0.09 -3.17", "N -2.76 0.09 1.58", "N -2.76 0.09 -1.58", "N 2.76 0.09 1.60", "N 2.76 0.09 -1.60", "N -1.83 2.64 0.00", "N 0.93 2.64 1.59", "N 0.93 2.64 -1.59"]}}, "run_times": ["r²SCAN relaxation of the host alone in the dipole's cell, with a search for lower electronic states, in our DFT code (576 atoms): 324 s on 16 vCPUs (AMD EPYC).", "a search of a defect's sites and shapes, with the learned potential PET-MAD, 2 runs (576 atoms): 290 to 306 s each on 16 vCPUs (AMD EPYC).", "r²SCAN relaxation of the defect in the dipole's cell, with a search for lower electronic states, in our DFT code, 18 runs (576 atoms): 19 to 59 s each on one H100.", "relaxations with a learned potential, and not DFT, 8 runs (576 atoms): 3 to 19 s each on one shared H100.", "r²SCAN relaxation of the host after the guest has left, in the dipole's cell, with a search for lower electronic states, in our DFT code, 4 runs (576 atoms): 21 to 24 s each on one H100.", "HSE06 single point of the defect in the dipole's cell, with a search for lower electronic states, in our DFT code, 3 runs (576 atoms): 37 to 45 s each on one H100.", "HSE06 single point of the host alone in the dipole's cell, with a search for lower electronic states, in our DFT code (576 atoms): 27 s on one H200.", "r²SCAN relaxation of carriers that the clean core traps, in the dipole's cell, with a search for lower electronic states, in our DFT code, 4 runs (576 atoms): 396 to 1,771 s each on 16 vCPUs (AMD EPYC, Intel Xeon).", "HSE06 single point of carriers that the clean core traps, in the dipole's cell, with a search for lower electronic states, in our DFT code (576 atoms): 1,418 s on 32 vCPUs (AMD EPYC).", "dielectric-dependent r²SCAN hybrid single point of the defect in the dipole's cell, with a search for lower electronic states, in our DFT code (576 atoms): 50 s on one H100.", "dielectric-dependent r²SCAN hybrid single point of the host alone in the dipole's cell, with a search for lower electronic states, in our DFT code (576 atoms): 50 s on one H200.", "r²SCAN relaxation of the host alone in the perfect supercell, with a search for lower electronic states, in our DFT code (576 atoms): 280 s on 16 vCPUs (AMD EPYC).", "r²SCAN relaxation of the defect in the perfect supercell, with a search for lower electronic states, in our DFT code, 3 runs (576 atoms): 19 to 37 s each on one H100.", "HSE06 single point of the defect in the perfect supercell, with a search for lower electronic states, in our DFT code (576 atoms): 40 s on one H100.", "HSE06 single point of the host alone in the perfect supercell, with a search for lower electronic states, in our DFT code (576 atoms): 33 s on one H100.", "dielectric-dependent r²SCAN hybrid single point of the defect in the perfect supercell, with a search for lower electronic states, in our DFT code (576 atoms): 50 s on one H100.", "dielectric-dependent r²SCAN hybrid single point of the host alone in the perfect supercell, with a search for lower electronic states, in our DFT code (576 atoms): 37 s on one H200."]}